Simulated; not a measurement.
{"formula": "FrNiNbO2F4", "space_group": "C2", "property": "refractive index and optical absorption", "method": {"name": "r²SCAN+U by independent particles, moved to HSE06's gap, without excitons, local fields, phonons or spin–orbit coupling", "program": "dft", "known_error": "We have no test on magnets, and in our tests on 54 other crystals with direct gaps over 1.2 eV, it missed the refractive index measured below the gap by 3% on average."}, "notes": ["In a magnet one shift for all transitions is crude, and those within an ion's own shell, which colour many such crystals, are missing.", "The onsets share the error of HSE06's gap. In our tests on 44 magnetic insulators of 3d metals, HSE06 missed the measured gap, mostly an edge of absorption, by 0.7 eV on average, and was usually too wide.", "The remaining notes are on the crystal's structure and ground state.", "Nearly all the compounds of Fr from which the hull is built are copies of like elements' compounds, so a missing competing phase is likelier than usual.", "In our tests on five chlorides and bromides, the gap in r²SCAN with a U was up to 1.5 eV too narrow. We have tested no fluoride, whose gap may be several eV too narrow.", "r²SCAN+U can choose the wrong magnetic order, or give one to a crystal that really has none."], "values": {"refractive_index_at_long_wavelengths": 1.74, "electronic_permittivity": 3.03, "refractive_index_at_589_nm": 1.77, "refractive_index_at_589_nm_by_polarisation": {"at 11° from c": 1.71, "along b": 1.74, "at 34° from a": 1.87}, "birefringence_at_long_wavelengths": 0.137, "birefringence_at_589_nm": 0.158, "abbe_number": 34, "onset_of_direct_absorption_at_1_per_μm_eV": 4.85, "onset_above_band_gap_eV": 0.28, "onset_of_direct_absorption_at_10_per_μm_eV": 5.3, "direct_absorption_at_589_nm_per_μm": 0, "efficiency_of_an_ideal_solar_cell_0.5_μm_thick_by_direct_absorption_percent": 0.0}, "structure": {"cell": {"a": 10.442, "b": 10.627, "c": 7.437, "beta": 134.89}, "sites": [["Fr", "2a", 0, 0, 0], ["Fr", "2b", 0, 0.2562, 0.5], ["Ni", "4c", 0.0006, 0.6228, 0.7513], ["Nb", "4c", 0.2429, 0.3811, 0.2605], ["O", "2a", 0, 0.3112, 0], ["O", "2b", 0, 0.9138, 0.5], ["O", "4c", 0.1891, 0.4993, 0.3673], ["F", "2a", 0, 0.6935, 0], ["F", "2b", 0, 0.5572, 0.5], ["F", "4c", 0.1998, 0.7441, 0.8868], ["F", "4c", 0.2003, 0.4923, 1.0045], ["F", "4c", 0.2027, 0.7465, 0.5064]], "relaxed_in": "r²SCAN+U (U = 2.4 eV on Ni)", "starting_structure": "a guess, made by putting other elements into another crystal's structure, with its cell estimated from like compounds, by learned potentials and a fit to DFT's volumes"}, "ground_state": {"method": "r²SCAN+U", "program": "dft", "energy_above_hull_meV_per_atom": 0, "magnetic_order": "antiferromagnetic"}, "notes_on_the_results": {"notes": ["Every transition is moved up by 0.98 eV, which makes the least direct gap 4.61 eV, as in HSE06. The band gap in HSE06 is 4.57 eV, and without phonons nothing is absorbed between the two.", "The transition across r²SCAN+U's least direct gap is weak: its Kane energy 2|p|²/m is 0.02 eV, as a mean over polarisations. Several states lie at each end, and the Kane energy is summed over those at one end. The first transition at that point whose mean Kane energy is 1 eV or more lies 1.10 eV higher.", "Some polarisation reaches 1 per μm at 4.66 eV, and at 5.03 eV all of them do, a spread of 0.37 eV. The first polarisation lies at 20° from a and the last at 17° from c, 82° apart.", "Up to 12 eV, the mean ε₂, smoothed by 0.1 eV, has peaks of 2.8 at 6.2 eV, 2.2 at 7.2 eV and 2.2 at 10.7 eV."]}, "run_times": {"this_property": ["HSE06 single point with band energies (36 atoms, 8 k-points, bands at 3 k-points, spin-polarised): 62 s on 32 vCPUs (Intel Xeon).", "r²SCAN+U single point with independent-particle optics, 2 runs (36 atoms, 64 k-points, spin-polarised): 2.1 min (1 k-point for the optics, 106 empty bands) and 1.7 h (159 empty bands, k·p interpolation between the k-points) on 16 vCPUs (Intel Xeon).", "Together these used 29 vCPU-hours."]}}